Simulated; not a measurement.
{"formula": "Sc3Mg2", "space_group": "P4/mmm", "property": "surface energy and work function", "of": {"face": "(1 0 0)", "terminations": ["3 Mg (out of ScMg4), with 5 Sc at 1.77 Å beneath it as cut", "ScMg (out of ScMg4), with 5 Sc at 1.77 Å beneath it as cut"]}, "method": {"name": "r²SCAN on a slab", "program": "dft", "known_error": "In our r²SCAN tests on four faces of Fe and Ni, work functions were 0.25 to 1.0 eV too low, and Fe's mean surface energy matched measurement; other magnets' are untested."}, "notes": ["The slab was started in the crystal's magnetic order, and no other was tried at the face.", "The surface stress is rough: in our test on one face of a metal, it went from 0.8 to 1.9 N/m with the mesh and the thickness.", "The moments are sizes, for each element's outermost atoms, however deep those lie. Each is within a sphere whose radius is about 0.4 of its atom's shortest bond, so a change in that bond at the face changes the value by that alone.", "The cut shares one plane's atoms unevenly between the two sides, and a face that ends in a whole plane can have very different values.", "The cut breaks 24.0 Sc–Mg (3.11 to 3.13 Å), 15.0 Sc–Sc (3.21 to 3.55 Å) and 6.0 Mg–Mg (3.55 Å) bonds per nm², for the two new faces together.", "The slab's two sides differ, so its energy and stress are their means, and any pair of numbers is in the order of the terminations.", "The slab is bare and stoichiometric. A learned potential (PET-OMat) chose its cut and starting positions, from which r²SCAN relaxed it, with its middle held. A reconstruction may have been missed, and no other thickness was tried.", "The remaining notes are on the crystal's structure and ground state.", "r²SCAN can give a metal moments that are too large, or that the real one lacks, and can choose the wrong order."], "caution": "The crystal's structure or ground state is in some doubt; see the notes after the results.", "values": {"mean_surface_energy_J_per_m2": 1.2, "work_function_eV": [3.41, 3.26], "mean_tensile_surface_stress_averaged_over_directions_N_per_m": 1.4, "outer_atoms_move_out_from_slab_middle_A": [{"Mg": 0.06}, {"Sc": -0.28, "Mg": 0.08}], "moment_within_spheres_of_topmost_atoms_μB": [{"Sc": 0.32}, {"Sc": 0.67}], "their_moment_within_spheres_in_the_crystal_μB": [{"Sc": {"least": 0, "greatest": 0.43}}, {"Sc": 0.0}]}, "structure": {"cell": {"a": 3.55, "c": 18.798}, "sites": [["Sc", "1a", 0, 0, 0], ["Sc", "1d", 0.5, 0.5, 0.5], ["Sc", "2g", 0, 0, 0.1955], ["Sc", "2g", 0, 0, 0.3938], ["Mg", "2h", 0.5, 0.5, 0.0978], ["Mg", "2h", 0.5, 0.5, 0.2944]], "relaxed_in": "r²SCAN", "starting_structure": "a calculated one from the Alexandria database", "slab": {"atoms": 40, "thickness_A": 14.2, "surface_cell": {"a": 3.55, "b": 18.8, "gamma": 90.0}}}, "ground_state": {"method": "r²SCAN", "program": "dft", "energy_above_hull_meV_per_atom": 12, "magnetic_order": "antiferromagnetic"}, "notes_on_the_results": {"notes": ["Another cut of this face gives 1.15 J/m², as the mean of its two sides.", "The remaining notes are on the crystal's structure and ground state.", "Against the structure on which the magnetic orders were first compared, the lowest one's relaxation strains the crystal by up to 2.5% and shifts atoms by up to 0.07 Å."]}, "run_times": {"this_property": ["The learned potential PET-OMat, first guess at the structure, which DFT may not use (10 atoms): 15 s on 4 vCPUs (Intel Xeon).", "The learned potential PET-OMat, screening and relaxations of candidate slabs, 3 runs (at most 96 atoms): from 36 s (1 face) to 2.9 min (15 faces) on 16 vCPUs, summing to 4.4 min.", "r²SCAN relaxation in a fixed cell, 5 runs (spin-polarised, cell with vacuum): from 18 s (10 atoms, 121 k-points, 4 steps) to 18 min (40 atoms, 22 k-points, 5 steps) on 16 vCPUs, summing to 39 min.", "r²SCAN single point, 8 runs (spin-polarised): from 18 s (10 atoms, 256 k-points, cell with vacuum) to 14 min (40 atoms, 48 k-points, cell with vacuum) on 16 vCPUs, summing to 30 min.", "Together these used 19 vCPU-hours.", "These runs were for 5 cuts of its faces together."]}}